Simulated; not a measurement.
{"formula": "EuRu2Si2", "space_group": "I4/mmm", "property": "surface energy and work function", "of": {"face": "(1 0 1)", "terminations": ["Eu, with Ru at 0.97 Å beneath it as cut", "Ru, with Si at 0.43 Å beneath it as cut"]}, "method": {"name": "r²SCAN on a slab", "program": "dft", "known_error": "In our r²SCAN tests on four faces of Fe and Ni, work functions were 0.25 to 1.0 eV too low, and Fe's mean surface energy matched measurement; other magnets' are untested."}, "notes": ["The slab was started in the crystal's magnetic order, and no other was tried at the face.", "The surface stress is rough: in our test on one face of a metal, it went from 0.8 to 1.9 N/m with the mesh and the thickness.", "The moments are sizes, for each element's outermost atoms, however deep those lie. Each is within a sphere whose radius is about 0.4 of its atom's shortest bond, so a change in that bond at the face changes the value by that alone.", "The cut breaks 17.8 Eu–Ru (3.23 Å), 17.8 Eu–Si (3.28 Å), 8.9 Ru–Ru (2.97 Å) and 8.9 Ru–Si (2.37 Å) bonds per nm², for the two new faces together.", "The slab's two sides differ, so its energy and stress are their means, and any pair of numbers is in the order of the terminations.", "The slab is bare and stoichiometric. A learned potential (PET-OMat) chose its cut and starting positions, from which r²SCAN relaxed it, with its middle held. A reconstruction may have been missed, and no other thickness was tried.", "The remaining notes are on the crystal's structure and ground state.", "r²SCAN puts Eu's filled 4f levels too high, which narrows the gap of a compound of divalent Eu or closes it, and its volume can be 5% too small. It also binds trivalent Eu too weakly, by about 0.6 eV for each Eu atom beyond its usual error, in our test against measurement.", "r²SCAN can choose the wrong magnetic order in a metal."], "structure": {"cell": {"a": 4.206, "c": 9.829}, "sites": [["Eu", "2a", 0, 0, 0], ["Ru", "4d", 0, 0.5, 0.25], ["Si", "4e", 0, 0, 0.3604]], "relaxed_in": "r²SCAN", "starting_structure": "a calculated one from the Materials Project", "slab": {"atoms": 15, "thickness_A": 11.6, "surface_cell": {"a": 4.21, "b": 5.74, "gamma": 111.5}}}, "values": {"mean_surface_energy_J_per_m2": 2.13, "work_function_eV": [2.63, 4.45], "mean_tensile_surface_stress_averaged_over_directions_N_per_m": 1.6, "outer_atoms_move_out_from_slab_middle_A": [{"Eu": -0.13}, {"Ru": -0.15}], "moment_within_spheres_of_topmost_atoms_μB": [{"Eu": 6.84}, {"Eu": 6.63}], "their_moment_within_spheres_in_the_crystal_μB": [{"Eu": 6.72}, {"Eu": 6.72}]}, "ground_state": {"method": "r²SCAN", "program": "dft", "energy_above_hull_meV_per_atom": 0, "magnetic_order": "ferromagnetic"}, "notes_on_the_results": {"notes": ["Another cut of this face gives 2.12 J/m²."]}, "run_times": {"this_property": ["The learned potential PET-OMat, first guess at the structure, which DFT may not use (5 atoms): 10 s on 4 vCPUs (AMD EPYC).", "The learned potential PET-OMat, screening and relaxations of candidate slabs, 3 runs (at most 96 atoms): from 25 s (1 face) to 89 s (12 faces) on 16 vCPUs, summing to 2.5 min.", "r²SCAN relaxation in a fixed cell, 5 runs (spin-polarised, cell with vacuum): from 47 s (15 atoms, 81 k-points, 5 steps) to 1.8 min (30 atoms, 36 k-points, 4 steps) on 16 vCPUs (Intel Xeon), summing to 7.0 min.", "r²SCAN single point, 8 runs (spin-polarised): from 17 s (5 atoms, 2,873 k-points) to 3.8 min (30 atoms, 78 k-points, cell with vacuum) on 16 vCPUs, summing to 14 min.", "r²SCAN single point, 2 runs (5 atoms, 2,366 k-points, spin-polarised): 1.8 to 3.3 min each on 4 vCPUs (Intel Xeon).", "Together these used 6.7 vCPU-hours.", "These runs were for 5 cuts of its faces together."]}}